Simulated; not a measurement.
{"material": "amorphous SiO₂/largely crystalline HfO₂ with an oxide layer of 50% Lu and 50% Mg", "family": "dipole layers between amorphous silica and largely crystalline hafnia", "design": {"dopant": "Mg", "codopant": "Lu", "share": 50}, "added_cations_1e14_per_cm2": {"Lu": 3.63, "Mg": 3.63}, "method": "Learned potentials made this structure. NEP89 quenched the two films, and PET-MAD relaxed them, and then, with every mass set to 25 u, melted the middle of the stack at 5000 K, held it at 3200 K for 4.5 ps, cooled it to 1400 K in 9 ps and then to 100 K, and relaxed it. r²SCAN at 500 eV (PAW, Γ point, dipole correction) then relaxed it for up to 12 steps, towards 0.12 eV/Å. Atoms tagged 0 stayed where the potentials put them, and those tagged 2 moved as one body. The undoped stacks' and crystalline oxides' values were calculated beforehand in the DFT code, with the same PAW files. A threshold shift is the vacuum step of a blank, which is the same stack with a layer of HfO₂, less this stack's.", "check_against_measurements": "This method missed its check: for six elements, differences between mean shifts were 0.32 V off, where 0.25 was allowed and predicting no change gives 0.44. That supports a large change's direction, and not its size. The other quantities are unchecked. No measured shift was compared for Lu.", "limits": "There is no silicon channel, gate metal or fixed charge, and the layer was put at the interface by hand. The potentials have no explicit long-range electrostatics. PET-MAD's energies favour large dipoles more than r²SCAN's do, so it probably exaggerates differences between layers. The slab's free faces can set its gap. The melt's height is fixed by an assumed volume for each oxide, which the added thickness mostly repeats.", "note": "This is one small glass. Its step scatters from glass to glass by 0.6 to 1.2 V, depending on the layer, so only the mean of many is a prediction. A state's shares are as the DFT code divides it among the atoms, and another division would give other shares.", "zero_of_the_shifts": "The blank only adds HfO₂ to HfO₂, which should shift nothing, yet its vacuum step lies 0.26 ± 0.05 V from that of the stack with no layer, for an unknown cause. So the zero of these shifts is unsure by about that much, and those from the blank were mostly more negative than the measured ones.", "threshold_shift_of_all_cells_V": {"mean": -0.289, "standard_error": 0.077, "cells": 128, "mean_from_the_stack_with_no_layer": -0.025}, "r2SCAN": {"vacuum_step_hafnia_less_silica_eV": -1.517, "slab_gap_eV": 3.945, "highest_filled_state_shares": {"O": 0.94, "Si": 0.03, "Hf": 0.0, "Mg": 0.01, "Lu": 0.02}, "lowest_empty_state_shares": {"O": 0.56, "Si": 0.04, "Hf": 0.23, "Mg": 0.05, "Lu": 0.11}, "threshold_shift_V": -0.101, "largest_force_left_eV_per_angstrom": 0.106, "dopants": {"Lu": {"effective_coordination_number": 4.74, "oxygen_bond_angstrom": 2.185, "share_of_its_oxygens_on_Si": 0.5, "share_of_its_oxygens_on_Hf": 0.6}, "Mg": {"effective_coordination_number": 3.95, "oxygen_bond_angstrom": 2.02, "share_of_its_oxygens_on_Si": 0.87, "share_of_its_oxygens_on_Hf": 0.33}}, "Si_O_Si_bridges": 36, "oxygens_on_one_Si": 24, "O_O_bonds": 0}, "structure_from_the_learned_potentials": {"cell_angstrom": [10.5, 10.5, 28.0], "elements": "O O O O Si O Si O O O O O Si O O Si Si Si O Si Si O O O Si O Si O O Si O O O Si O O O O O Si Si O O Si O O O O O Si Si O O O O O O Si Si O Si O O O Si Si O O Si O O Si O O Hf Hf O O O O O O O O O Hf Hf O Hf O Hf Hf Hf Hf O O Hf O Hf O O O O O O O O Hf Hf O Hf Hf Hf O O O Hf O O O O O O Hf O Hf O O O O O O Hf Hf O O O Hf O O O O Hf Hf Mg O O O O Lu O Lu O Mg Mg O Lu Lu O O Mg O", "tags": "101100001101111010111001000011101101111100010001011101000000111001010010112112121122211212111222212212111212222211222221211211111212212111122212111111111111111111", "positions_angstrom": [[2.755, 6.185, 10.438], [8.443, 6.073, 7.557], [2.624, 2.762, 16.14], [5.538, 10.115, 11.668], [9.724, 2.888, 8.038], [2.887, 0.908, 7.742], [4.263, 3.494, 6.71], [10.034, 6.24, 5.547], [0.852, 8.894, 9.851], [0.559, 8.022, 12.362], [4.219, 4.968, 6.044], [9.263, 6.374, 10.098], [3.364, 1.822, 9.04], [4.365, 8.207, 10.015], [4.945, 5.853, 15.051], [7.697, 0.242, 5.568], [0.041, 6.95, 13.435], [8.454, 5.959, 5.924], [6.946, 1.888, 10.714], [2.711, 2.966, 12.771], [4.645, 8.679, 11.564], [3.634, 6.554, 7.905], [2.22, 6.694, 5.741], [9.248, 3.42, 11.467], [1.938, 1.7, 6.656], [7.77, 4.581, 5.333], [6.352, 8.117, 5.827], [4.83, 7.526, 5.683], [7.662, 4.223, 9.533], [5.973, 0.566, 10.402], [9.392, 4.091, 14.06], [3.028, 2.708, 5.954], [8.915, 8.829, 8.716], [8.759, 5.375, 8.99], [8.655, 2.882, 6.851], [9.244, 2.039, 9.379], [5.416, 7.474, 12.38], [6.908, 7.655, 15.172], [2.125, 1.796, 10.052], [8.139, 2.897, 10.337], [7.491, 9.409, 8.211], [9.236, 10.458, 5.124], [0.541, 7.594, 7.642], [9.337, 0.698, 13.203], [6.641, 9.567, 5.095], [3.904, 3.24, 8.303], [10.012, 4.357, 8.673], [6.788, 10.017, 9.503], [6.643, 8.289, 7.41], [4.028, 6.647, 9.503], [10.194, 4.061, 12.685], [9.032, 7.08, 13.98], [7.672, 0.173, 7.202], [10.187, 3.594, 17.27], [0.144, 10.117, 7.409], [0.609, 8.67, 5.24], [5.844, 3.1, 6.539], [0.024, 8.908, 8.49], [0.727, 7.261, 6.041], [7.322, 1.73, 5.016], [5.343, 7.333, 15.522], [6.747, 4.854, 12.94], [5.231, 5.7, 9.973], [1.306, 0.767, 5.484], [0.179, 10.134, 5.779], [0.768, 7.629, 16.064], [0.671, 2.4, 7.457], [0.198, 5.602, 12.436], [3.73, 6.478, 6.308], [7.495, 7.1, 5.281], [4.682, 1.11, 9.654], [7.357, 3.101, 5.922], [10.075, 5.447, 19.368], [3.233, 9.197, 12.251], [7.382, 7.17, 22.556], [0.925, 3.754, 18.878], [4.923, 8.852, 19.273], [8.53, 1.921, 22.984], [2.002, 7.836, 17.106], [8.856, 3.672, 21.171], [5.048, 1.936, 19.392], [7.428, 8.761, 18.619], [3.279, 5.417, 22.982], [0.882, 3.668, 20.978], [0.843, 8.92, 22.937], [6.44, 10.489, 18.812], [1.501, 1.3, 15.38], [8.531, 8.919, 22.984], [6.142, 3.738, 18.814], [6.13, 3.673, 20.972], [3.783, 9.092, 17.157], [0.914, 0.298, 18.9], [6.241, 7.143, 18.866], [7.382, 3.671, 22.558], [3.285, 8.924, 22.981], [6.089, 8.922, 22.926], [4.721, 8.923, 21.451], [7.34, 5.405, 18.081], [9.973, 8.921, 21.462], [3.284, 1.921, 22.98], [5.123, 7.397, 17.158], [3.601, 3.671, 21.163], [2.969, 4.218, 13.8], [2.03, 5.371, 18.596], [0.118, 8.922, 19.242], [3.606, 7.171, 21.171], [0.34, 0.889, 17.028], [4.721, 1.923, 21.451], [7.385, 0.169, 22.558], [0.84, 1.922, 22.939], [9.973, 1.922, 21.463], [2.135, 3.669, 22.561], [7.363, 3.27, 14.072], [10.019, 1.86, 19.291], [8.854, 7.174, 21.166], [6.085, 5.422, 22.928], [2.135, 7.171, 22.562], [6.132, 7.169, 20.97], [0.884, 7.174, 20.977], [5.12, 5.421, 19.398], [3.605, 0.173, 21.164], [10.274, 1.255, 14.406], [3.826, 3.23, 11.666], [2.14, 0.17, 22.563], [2.723, 10.248, 18.363], [4.168, 4.012, 15.416], [4.909, 3.555, 17.291], [8.15, 0.11, 16.521], [2.65, 1.488, 13.525], [0.837, 5.425, 22.93], [4.405, 8.583, 15.116], [8.527, 5.423, 22.981], [4.718, 5.42, 21.453], [0.826, 6.938, 18.86], [6.089, 1.924, 22.925], [2.787, 10.362, 15.708], [5.188, 0.083, 17.264], [8.958, 1.84, 17.26], [10.233, 6.762, 17.013], [8.858, 0.171, 21.172], [0.883, 0.17, 20.982], [6.132, 0.17, 20.971], [8.5, 9.054, 15.374], [9.969, 5.424, 21.457], [3.676, 10.096, 13.942], [10.31, 0.507, 11.9], [7.415, 1.893, 18.548], [5.453, 2.888, 14.546], [8.608, 9.799, 13.618], [0.768, 6.811, 10.57], [2.089, 2.16, 18.976], [4.8, 5.112, 11.89], [7.894, 3.214, 16.06], [7.147, 6.797, 13.246], [0.408, 1.994, 10.764], [8.071, 1.72, 13.124], [8.894, 5.074, 16.665], [3.737, 1.719, 17.78], [1.054, 3.18, 12.348], [1.077, 6.798, 14.702], [1.344, 9.676, 11.621], [10.461, 8.954, 15.662]]}, "structure_after_r2SCAN": {"cell_angstrom": [10.5, 10.5, 28.0], "elements": "O O O O Si O Si O O O O O Si O O Si Si Si O Si Si O O O Si O Si O O Si O O O Si O O O O O Si Si O O Si O O O O O Si Si O O O O O O Si Si O Si O O O Si Si O O Si O O Si O O Hf Hf O O O O O O O O O Hf Hf O Hf O Hf Hf Hf Hf O O Hf O Hf O O O O O O O O Hf Hf O Hf Hf Hf O O O Hf O O O O O O Hf O Hf O O O O O O Hf Hf O O O Hf O O O O Hf Hf Mg O O O O Lu O Lu O Mg Mg O Lu Lu O O Mg O", "tags": "101100001101111010111001000011101101111100010001011101000000111001010010112112121122211212111222212212111212222211222221211211111212212111122212111111111111111111", "positions_angstrom": [[2.77, 6.195, 10.45], [8.443, 6.073, 7.557], [2.478, 2.844, 16.036], [5.493, 10.131, 11.659], [9.724, 2.888, 8.038], [2.887, 0.908, 7.742], [4.263, 3.494, 6.71], [10.034, 6.24, 5.547], [0.86, 8.891, 9.84], [0.508, 8.006, 12.31], [4.219, 4.968, 6.044], [9.229, 6.362, 10.095], [3.341, 1.83, 9.04], [4.314, 8.251, 9.989], [4.805, 5.886, 14.861], [7.697, 0.242, 5.568], [-0.0, 6.924, 13.371], [8.454, 5.959, 5.924], [6.897, 1.888, 10.656], [2.625, 2.982, 12.659], [4.582, 8.712, 11.543], [3.634, 6.554, 7.905], [2.22, 6.694, 5.741], [9.14, 3.43, 11.446], [1.938, 1.7, 6.656], [7.77, 4.581, 5.333], [6.352, 8.117, 5.827], [4.83, 7.526, 5.683], [7.629, 4.214, 9.464], [5.94, 0.555, 10.381], [9.293, 4.11, 14.013], [3.028, 2.708, 5.954], [8.916, 8.834, 8.722], [8.741, 5.365, 8.98], [8.655, 2.882, 6.851], [9.217, 2.039, 9.365], [5.344, 7.502, 12.348], [6.824, 7.649, 15.036], [2.085, 1.798, 10.034], [8.083, 2.899, 10.29], [7.491, 9.409, 8.211], [9.236, 10.458, 5.124], [0.541, 7.594, 7.642], [9.235, 0.682, 13.14], [6.641, 9.567, 5.095], [3.904, 3.24, 8.303], [10.012, 4.357, 8.673], [6.765, 9.999, 9.501], [6.643, 8.289, 7.41], [4.028, 6.681, 9.494], [10.106, 4.056, 12.638], [8.996, 7.035, 13.946], [7.672, 0.173, 7.202], [10.108, 3.597, 17.078], [0.144, 10.117, 7.409], [0.609, 8.67, 5.24], [5.844, 3.1, 6.539], [0.024, 8.908, 8.49], [0.727, 7.261, 6.041], [7.322, 1.73, 5.016], [5.249, 7.348, 15.358], [6.69, 4.88, 12.882], [5.242, 5.757, 9.975], [1.306, 0.767, 5.484], [0.179, 10.134, 5.779], [0.721, 7.646, 15.938], [0.671, 2.4, 7.457], [0.144, 5.581, 12.379], [3.73, 6.478, 6.308], [7.495, 7.1, 5.281], [4.643, 1.092, 9.646], [7.357, 3.101, 5.922], [10.006, 5.42, 19.201], [3.176, 9.233, 12.23], [7.307, 7.144, 22.382], [0.855, 3.737, 18.694], [4.834, 8.81, 19.088], [8.455, 1.895, 22.81], [1.943, 7.836, 16.987], [8.781, 3.646, 20.997], [4.975, 1.911, 19.213], [7.352, 8.741, 18.472], [3.205, 5.391, 22.807], [0.808, 3.642, 20.804], [0.768, 8.894, 22.762], [6.391, 10.498, 18.653], [1.42, 1.348, 15.264], [8.456, 8.893, 22.81], [6.075, 3.722, 18.627], [6.056, 3.647, 20.797], [3.748, 9.078, 17.091], [0.841, 0.267, 18.736], [6.192, 7.1, 18.685], [7.308, 3.645, 22.383], [3.211, 8.898, 22.806], [6.015, 8.896, 22.751], [4.647, 8.897, 21.277], [7.269, 5.391, 17.861], [9.899, 8.895, 21.288], [3.21, 1.895, 22.806], [5.053, 7.353, 16.997], [3.527, 3.645, 20.989], [2.841, 4.236, 13.689], [1.944, 5.358, 18.406], [0.015, 8.899, 19.086], [3.531, 7.145, 20.997], [0.271, 0.875, 16.881], [4.646, 1.897, 21.276], [7.31, 0.143, 22.383], [0.766, 1.896, 22.765], [9.898, 1.896, 21.289], [2.06, 3.643, 22.387], [7.226, 3.249, 13.963], [9.938, 1.847, 19.117], [8.78, 7.148, 20.992], [6.01, 5.396, 22.754], [2.06, 7.145, 22.387], [6.057, 7.143, 20.795], [0.809, 7.148, 20.803], [5.063, 5.394, 19.226], [3.53, 0.148, 20.99], [10.165, 1.296, 14.319], [3.75, 3.271, 11.573], [2.065, 0.144, 22.388], [2.658, 10.215, 18.278], [4.044, 4.057, 15.304], [4.828, 3.542, 17.124], [8.109, 0.076, 16.424], [2.572, 1.502, 13.411], [0.763, 5.399, 22.755], [4.316, 8.622, 15.017], [8.453, 5.398, 22.806], [4.644, 5.394, 21.279], [0.734, 6.918, 18.702], [6.014, 1.898, 22.75], [2.791, 10.505, 15.682], [5.147, 0.069, 17.117], [8.892, 1.838, 17.114], [10.129, 6.809, 16.855], [8.783, 0.145, 20.997], [0.809, 0.144, 20.807], [6.058, 0.144, 20.797], [8.462, 9.002, 15.307], [9.894, 5.398, 21.282], [3.651, 10.186, 13.892], [10.22, 0.485, 11.849], [7.354, 1.882, 18.401], [5.302, 2.91, 14.405], [8.523, 9.776, 13.566], [0.755, 6.795, 10.516], [2.007, 2.134, 18.811], [4.697, 5.167, 11.874], [7.766, 3.196, 15.929], [7.117, 6.821, 13.122], [0.35, 1.955, 10.72], [7.955, 1.686, 13.048], [8.841, 5.069, 16.382], [3.65, 1.686, 17.589], [0.954, 3.167, 12.271], [1.052, 6.756, 14.618], [1.287, 9.672, 11.612], [10.459, 8.976, 15.474]]}, "run_times": ["melt and quench of 2 cells with the learned potential PET-MAD, 64 runs (162 atoms): 2,270 to 4,951 s each on 4 vCPUs (AMD EPYC, Intel Xeon).", "r²SCAN relaxation, 128 runs (162 atoms): 87 to 965 s each on 16 vCPUs (AMD EPYC, Intel Xeon).", "HSE06 single point, 4 runs (162 atoms): 624 to 1,263 s each on 16 vCPUs (AMD EPYC, Intel Xeon)."]}